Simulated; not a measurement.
{"formula": "Sm(OH)2Cl", "space_group": "Pnma", "property": "electric field gradients and quadrupole couplings", "method": {"name": "r²SCAN", "program": "our DFT code", "known_error": "In our tests on 74 crystals, 83 quadrupole couplings of various elements lay typically 10% from the measured ones, and within 25% four times in five, though small ones can be far off."}, "notes": ["The gradients are for atoms at rest. Vzz is the tensor's principal value of largest size. A coupling is the size of eQVzz/h, for the isotope's tabulated quadrupole moment Q (Stone, IAEA, INDC(NDS)-0833, 2021). A site's number counts its element's sites in the structure's order.", "Our tests had no ²H. Where water or a CH₃, NH₃ or NH₄ group turns, a measured coupling is an average, and can be far smaller.", "Any hyperfine field from the 4f moments of Sm is left out.", "The remaining notes are on the crystal's structure and ground state.", "Sm is calculated as trivalent, with its 4f electrons held in the core, so their moment and levels are left out. Its PAW file is pslibrary's, regenerated with an added f projector that was set by agreement with VASP.", "Sm's empty 4f level may really lie below the conduction band, and narrow the gap.", "The gap in r²SCAN is usually too narrow, unless a real 4f level lies inside it."], "values": {"sites": {"Sm": {"Vzz_1e21_V_per_m2": null}, "O1": {"Vzz_1e21_V_per_m2": 11.8, "asymmetry": 0.01, "isotope": "17O", "quadrupole_coupling_size_MHz": 7.27, "highest_NQR_line_MHz": 2.18}, "O2": {"Vzz_1e21_V_per_m2": 11.4, "asymmetry": 0.05, "isotope": "17O", "quadrupole_coupling_size_MHz": 7.08, "highest_NQR_line_MHz": 2.12}, "H1": {"Vzz_1e21_V_per_m2": 4.17, "asymmetry": 0.01, "isotope": "2H", "quadrupole_coupling_size_MHz": 0.288, "highest_NQR_line_MHz": 0.216}, "H2": {"Vzz_1e21_V_per_m2": 4.21, "asymmetry": 0.01, "isotope": "2H", "quadrupole_coupling_size_MHz": 0.291, "highest_NQR_line_MHz": 0.219}, "Cl": {"Vzz_1e21_V_per_m2": -4.52, "asymmetry": 0.52, "Vzz_axis": "at 37° to the line to its nearest atom, an H", "isotope": "35Cl", "quadrupole_coupling_size_MHz": 8.92, "highest_NQR_line_MHz": 4.66}}}, "structure": {"cell": {"a": 12.663, "b": 3.752, "c": 6.263}, "sites": [["Sm", "4c", 0.0609, 0.25, 0.2483], ["O", "4c", 0.0444, 0.25, 0.6332], ["O", "4c", 0.4184, 0.25, 0.5003], ["H", "4c", 0.1136, 0.25, 0.6988], ["H", "4c", 0.3475, 0.25, 0.4432], ["Cl", "4c", 0.2809, 0.25, 0.9092]], "relaxed_in": "r²SCAN", "starting_structure": "a measured one from the Crystallography Open Database"}, "ground_state": {"method": "r²SCAN", "program": "our DFT code", "energy_above_hull_meV_per_atom": 0, "magnetic_order_without_4f_moments": "none"}, "notes_on_the_results": {"notes": ["In 10²¹ V/m², Vzz comes out as +15.8 (asymmetry 0.05) at Sm. That isn't given as a value, since the 4f electrons are frozen as a round shell, which leaves out their own gradient.", "By Löwdin's projections, Cl's p orbital along the axis of Vzz holds 1.91 electrons, and the two across it 1.82 each on average. These counts move charge from anions to cations, so they compare only between sites with like neighbours, and to about 0.03 electron. In our tests an imbalance of under 0.2 electron followed the gradient poorly."]}, "run_times": {"this_property": ["Our DFT code, r²SCAN single point with electric field gradients (24 atoms, 150 k-points): 9 s on 16 vCPUs (AMD EPYC).", "Our DFT code, r²SCAN single point (24 atoms, 150 k-points): 9 s on 16 vCPUs (AMD EPYC).", "Together these used 4.8 vCPU-minutes."]}}